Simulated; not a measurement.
{"formula": "LaSi2", "space_group": "I4_1/amd", "property": "a calculation that gave no result", "of": "an insulator's band gap by Slater's half-occupation idea, a semilocal stand-in for GW", "method": {"name": "the DFT-1/2 method, starting from the crystal as relaxed in HSE06", "program": "our DFT code", "in_general": "Ferreira, Marques and Teles's method (2008) adds to PBEsol the change in an atom's potential on losing half an electron, cut off to give the widest gap. It is self-consistent, without spin–orbit coupling. Against Tran and Blaha's measured gaps (2017), ours average 0.3 eV too wide for 32 semiconductors (at worst 1.0), and too narrow for five wide-gap oxides (0.5), seven wide-gap halides (1.0), and copper(I) oxide and halides (0.9). Quantum ESPRESSO 7.5's atomic code gives that change in the potential, and VASP the levels. Our own scripts trim the change, add it to the PAW data, choose the shells and radii, and find the band edges."}, "notes": ["Its times may leave out other runs that it had begun."], "structure": {"origin_choice": 2, "cell": {"a": 4.398, "c": 13.477}, "sites": [["La", "4a", 0, 0.75, 0.125], ["Si", "8e", 0, 0.25, 0.2885]], "relaxed_in": "HSE06", "starting_structure": "a calculated one from the Materials Project"}, "notes_on_the_results": {"notes": ["PBEsol-1/2 corrects the shells at the top of the valence bands, and the crystal is plainly a metal, which has no such top."]}, "run_times": {"this_calculation": ["Our DFT code, r²SCAN single point with band energies (6 atoms, 400 k-points, bands at 172 k-points): 15 s on 4 vCPUs (Intel Xeon)."]}}